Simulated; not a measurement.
{"formula": "Nb12MoAl3", "space_group": "Pmmm", "property": "relaxed structure and formation energy", "method": {"name": "r²SCAN", "program": "dft", "known_error": "On alloys and other crystals with few anions or none in our tests, it missed measured formation enthalpies by 0.05 eV per atom and volumes by 1.5% on average. Its competing phases and elements may have used any of our builds. Put on one zero, their energies agreed within 0.13 meV per atom in nine of ten, but about one magnetic run in fifty ended in another state."}, "notes": ["A learned potential took the relaxation's first steps, and DFT finished it. No distortion of lower symmetry was looked for, except any that an order of spins or orbitals brings, so the crystal may be unstable against one.", "The hull is built from a list of measured and predicted phases of these elements, in the same method. Most of those were relaxed by a learned potential and then loosely by DFT, which in a few left the potential's cell as it was.", "In our tests the cohesive energies of 22 transition metals missed by 0.4 eV per atom on average, and a compound carries its elements' errors in proportion.", "The states at the Fermi level are averaged over about 0.1 eV.", "A label such as Nb1 counts that element's sites, in the structure's order.", "The formation energy is relative to bcc Nb, bcc Mo and fcc Al.", "Our list of phases has no other structure of this formula, so none was compared."], "structure": {"cell": {"a": 5.175, "b": 5.225, "c": 10.328}, "sites": [["Nb", "2i", 0.2546, 0, 0], ["Nb", "2j", 0.2568, 0, 0.5], ["Nb", "2r", 0, 0.5, 0.1229], ["Nb", "2r", 0, 0.5, 0.374], ["Nb", "4v", 0.5, 0.2545, 0.2495], ["Mo", "1f", 0.5, 0.5, 0], ["Al", "1h", 0.5, 0.5, 0.5], ["Al", "2q", 0, 0, 0.2512]], "relaxed_in": "r²SCAN", "before_relaxation": {"source": "a calculated one from the Alexandria database", "space_group": "Pmmm", "cell": {"a": 5.212, "b": 5.238, "c": 10.371}, "sites": [["Nb", "2i", 0.2528, 0, 0], ["Nb", "2j", 0.2537, 0, 0.5], ["Nb", "2r", 0, 0.5, 0.1235], ["Nb", "2r", 0, 0.5, 0.3741], ["Nb", "4v", 0.5, 0.2526, 0.2496], ["Mo", "1f", 0.5, 0.5, 0], ["Al", "1h", 0.5, 0.5, 0.5], ["Al", "2q", 0, 0, 0.2512]]}}, "values": {"formation_energy_eV_per_atom": -0.196, "energy_above_hull_meV_per_atom": 19, "cohesive_energy_eV_per_atom": 6.05, "band_gap_eV": 0.0, "states_at_fermi_level_per_eV_per_atom": 0.95, "unenhanced_sommerfeld_coefficient_mJ_per_K2_per_mol_of_atoms": 2.24, "density_g_per_cm3": 7.68, "volume_Å3_per_atom": 17.45, "magnetic_order": "none", "dimensions_of_bonding": 3, "is_polar": false, "nearest_neighbours_Å": {"Nb–Nb": 2.52, "Nb–Mo": 2.88, "Nb–Al": 2.89}, "neighbours": {"Nb1 and Nb3": "10 Nb (2 at 2.54 to 2.64 and 8 at 3.17 to 3.19 Å), 2 Mo at 2.88 to 2.90 Å and 2 Al at 2.91 to 2.93 Å", "Nb2 and Nb4": "10 Nb (2 at 2.52 to 2.66 and 8 at 3.16 to 3.21 Å) and 4 Al at 2.89 to 2.90 Å", "Nb5": "10 Nb (2 at 2.57 to 2.66 and 8 at 3.16 to 3.17 Å), 1 Mo at 2.88 Å and 3 Al (1 at 2.89 and 2 at 2.91 Å)", "Mo": "12 Nb (8 at 2.88 and 4 at 2.90 Å) [icosahedron]", "Al1 and Al2": "12 Nb at 2.89 to 2.93 Å [icosahedron]"}, "lowest_mixture_of_other_formulas": [{"formula": "Nb2Al", "space_group": "P4_2/mnm", "share_of_atoms": 0.562, "formation_energy_eV_per_atom": -0.349, "structure_is_from": "the Materials Project"}, {"formula": "Nb", "share_of_atoms": 0.25}, {"formula": "Nb2Mo", "space_group": "I4/mmm", "share_of_atoms": 0.188, "formation_energy_eV_per_atom": -0.1, "structure_is_from": "Alexandria"}], "energy_above_that_mixture_meV_per_atom": 19}, "notes_on_the_results": {"notes": ["No lower state came from starting with parallel or opposed spins."]}, "run_times": {"relaxation_and_ground_state": ["The learned potential PET-MAD, first guess at the structure, which DFT may not use (16 atoms): 13 s on 4 vCPUs (AMD EPYC).", "r²SCAN single point, 2 runs (16 atoms): 16 s (36 k-points, spin-polarised) and 16 s (144 k-points, light settings) on 4 vCPUs (AMD EPYC).", "r²SCAN single point, 22 runs (16 atoms): from 6 s to 21 s (both of those: 144 k-points, spin-polarised, light settings) on 16 vCPUs (AMD EPYC), summing to 3.8 min.", "r²SCAN relaxation, 2 runs (16 atoms): 17 s (320 k-points, 5 steps) and 19 s (144 k-points, 8 steps) on 16 vCPUs (AMD EPYC).", "r²SCAN single point with band energies (16 atoms, 180 k-points, bands at 170 k-points): 11 s on 16 vCPUs (AMD EPYC).", "Together these used 77 vCPU-minutes."]}}